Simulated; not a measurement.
{"formula": "CaZnGa", "space_group": "Pnma", "property": "Bader charges", "method": {"name": "r²SCAN, with Bader's analysis of the density", "program": "our DFT code", "known_error": "In our tests on over 100 crystals, our DFT code's and VASP's mean charges of an element differed by 0.01 e in the median, and by about 0.3 e at most, in perchlorates, where our DFT code's match a calculation with all the electrons."}, "notes": ["A Bader charge is not an oxidation state: in a salt it's usually smaller, and in an alloy it also counts how the atoms share the space.", "Our own script averages the atoms' charges, and gives any maximum of the density on a bond between two like atoms of a non-metal or metalloid to those atoms.", "Electrons between the atoms, as in an electride, count as an atom's unless the density has a maximum there."], "caution": "The crystal's structure or ground state is in some doubt; see the notes after the results.", "structure": {"cell": {"a": 7.24, "b": 4.447, "c": 7.708}, "sites": [["Ca", "4c", 0.0005, 0.25, 0.2084], ["Zn", "4c", 0.3061, 0.25, 0.9165], ["Ga", "4c", 0.1974, 0.25, 0.5869]], "relaxed_in": "r²SCAN", "starting_structure": "a calculated one from the Open Quantum Materials Database"}, "values": {"mean_charges_e": {"Ca": 1.35, "Zn": -0.53, "Ga": -0.82}, "mean_basin_volumes_Å3": {"Ca": 14.3, "Zn": 21.9, "Ga": 25.8}}, "ground_state": {"method": "r²SCAN", "program": "our DFT code", "energy_above_hull_meV_per_atom": 5, "magnetic_order": "none"}, "notes_on_the_results": {"notes": ["The remaining notes are on the crystal's structure and ground state.", "The crystal lies 5 meV per atom above another structure of this formula, one from our own calculations in space group Imm2."]}, "run_times": {"this_property": ["Our DFT code, r²SCAN single point with Bader charges (12 atoms, 360 k-points): 13 s on 16 vCPUs (AMD EPYC)."]}}